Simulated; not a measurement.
{"formula": "Co2GeO4", "space_group": "R-3m", "property": "surface energy and band edges", "of": {"face": "(0 1 -1 2)", "terminations": ["Ge, with Co2O4 at 1.04 Å beneath it as cut", "Co2O4, with Ge at 1.05 Å beneath it as cut"]}, "method": {"name": "r²SCAN+U (U = 2.3 eV on Co) on a slab", "program": "dft", "known_error": "Magnets with a gap are untested, and on ten faces of other crystals ionisation energies were on average 0.8 eV too low in r²SCAN and 0.4 eV off in HSE06, and up to 1.7 and 1.1 too low. No slab in those tests had a U."}, "notes": ["Those differ slightly, which adds to the error of any difference between the runs, and can by itself fail a check.", "The slab was started in the crystal's magnetic order, and no other was tried at the face.", "The band edges are the crystal's own, and leave out the face's states in the gap, which either side may hold.", "The moments are sizes, for each element's outermost atoms, however deep those lie. Each is within a sphere whose radius is about 0.4 of its atom's shortest bond, so a change in that bond at the face changes the value by that alone.", "The cut breaks 11.5 Co–O (2.09 to 2.12 Å) and 5.8 Ge–O (1.78 Å) bonds per nm², for the two new faces together.", "The slab's two sides differ, so its energy and stress are their means, and any pair of numbers is in the order of the terminations.", "The slab is bare and stoichiometric. A learned potential (PET-OMat) chose its cut and starting positions, from which r²SCAN+U relaxed it, with its middle held. A reconstruction may have been missed.", "The remaining notes are on the crystal's structure and ground state.", "In our tests on oxides, the gap in r²SCAN with a U missed measured ones by 0.5 eV on average, and was about as often too wide as too narrow.", "r²SCAN+U can choose the wrong magnetic order, or give one to a crystal that really has none.", "With a U, an order of the d orbitals can distort a crystal far more than it really does."], "caution": "Some of these results are doubtful; see the notes after them.", "structure": {"cell": {"a": 5.897, "c": 14.423}, "sites": [["Co", "3a", 0, 0, 0], ["Co", "9d", 0.5, 0, 0.5], ["Ge", "6c", 0, 0, 0.3756], ["O", "6c", 0, 0, 0.2525], ["O", "18h", 0.1645, 0.8355, 0.5833]], "relaxed_in": "r²SCAN+U (U = 2.3 eV on Co)", "starting_structure": "a calculated one from the Materials Project", "slab": {"atoms": 140, "thickness_A": 20.9, "surface_cell": {"a": 5.89, "b": 11.77, "gamma": 90.0}}}, "values": {"mean_surface_energy_J_per_m2": 1.48, "ionisation_energy_eV": [5.31, 5.96], "electron_affinity_eV": [2.99, 3.64], "empty_surface_states_below_conduction_bottom_eV": 1.73, "mean_tensile_surface_stress_averaged_over_directions_N_per_m": 2.3, "outer_atoms_move_out_from_slab_middle_A": [{"Ge": 0.05}, {"O": -0.06, "Co": -0.12}], "moment_within_spheres_of_topmost_atoms_μB": [{"Co": 2.56}, {"Co": 2.04}], "their_moment_within_spheres_in_the_crystal_μB": [{"Co": 2.61}, {"Co": 2.61}]}, "ground_state": {"method": "r²SCAN+U", "program": "dft", "energy_above_hull_meV_per_atom": 0, "magnetic_order": "antiferromagnetic"}, "notes_on_the_results": {"notes": ["The slab has a gap of at most 0.7 eV. That may be because its faces have states of their own or charge passes between them, but also because its d or f electrons have filled other orbitals than in the crystal, so all its values are doubtful.", "A calculation of the band edges in HSE06 failed.", "In the slab's middle, the orbitals that have a U started from the crystal's own filling. Near its faces they went on from a thinner slab's, which had started from that too. The free atoms were slightly shaken. Some or all of the outer Co ions ended in another filling than the crystal's. The outer ions' other fillings weren't searched, and one may lie lower.", "Another cut of this face gives 1.5 J/m², as the mean of its two sides.", "The remaining notes are on the crystal's structure and ground state.", "The crystal's structure is within 0.1 Å of space group Fd-3m.", "The crystal's relaxation began in space group Fd-3m with 14 atoms in the primitive cell, and didn't keep that symmetry."]}, "run_times": {"this_property": ["The learned potential PET-OMat, first guess at the structure, which DFT may not use (28 atoms): 11 s on 4 vCPUs (AMD EPYC).", "The learned potential PET-OMat, screening and relaxations of candidate slabs, 5 runs: from 14 s (at most 96 atoms) to 2.9 min (at most 194 atoms, 2 faces) on 16 vCPUs, summing to 9.4 min.", "r²SCAN+U single point, 18 runs (spin-polarised): from 20 s (28 atoms, 36 k-points) to 11 min (84 atoms, 16 k-points, cell with vacuum) on 16 vCPUs (AMD EPYC), summing to 79 min.", "r²SCAN+U single point, 3 runs (spin-polarised, cell with vacuum): from 17 min (84 atoms, 100 k-points) to 62 min (140 atoms, 50 k-points) on 32 vCPUs, summing to 2.0 h.", "r²SCAN+U relaxation in a fixed cell, 8 runs (spin-polarised): from 57 s (28 atoms, 36 k-points, 5 steps) to 17 min (168 atoms, 4 k-points, cell with vacuum, 6 steps) on 16 vCPUs (AMD EPYC), summing to 70 min.", "r²SCAN+U single point with band energies, 3 runs (spin-polarised, cell with vacuum): from 11 min (168 atoms, 4 k-points, bands at 14 k-points) to 18 min (140 atoms, 15 k-points, bands at 22 k-points) on 16 vCPUs (AMD EPYC), summing to 45 min.", "r²SCAN+U single point with band energies (28 atoms, 24 k-points, bands at 1 k-point, spin-polarised): 41 s on 4 vCPUs (AMD EPYC).", "HSE06 single point (28 atoms, 24 k-points, spin-polarised): 80 s on 16 vCPUs (AMD EPYC).", "HSE06 single point, with its SCF unconverged, 6 runs (spin-polarised, cell with vacuum): from 29 min (84 atoms, 6 k-points) to 50 min (112 atoms, 4 k-points) on 32 vCPUs (AMD EPYC), summing to 3.8 h.", "r²SCAN+U relaxation in a fixed cell, with its SCF unconverged (112 atoms, 4 k-points, spin-polarised, cell with vacuum): 31 min on 16 vCPUs (AMD EPYC).", "r²SCAN+U relaxation in a fixed cell (112 atoms, 4 k-points, spin-polarised, cell with vacuum, 8 steps): 5.8 h on 32 vCPUs (Intel Xeon).", "r²SCAN+U single point, with its SCF unconverged, 2 runs (84 atoms, 16 k-points, spin-polarised, cell with vacuum): 2.0 h each on 16 vCPUs (AMD EPYC).", "r²SCAN+U single point, with its SCF unconverged (84 atoms, 16 k-points, spin-polarised, cell with vacuum): 12 h on 32 vCPUs (AMD EPYC).", "Together these used 883 vCPU-hours.", "These runs were for 5 cuts of its faces together."]}}